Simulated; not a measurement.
{"formula": "Gd5V2O12", "space_group": "C2", "property": "band gap", "method": {"name": "HSE06, without phonons or spin–orbit coupling", "program": "dft", "known_error": "In our tests on 44 magnetic insulators of 3d metals, HSE06 missed the measured gap, mostly an edge of absorption, by 0.7 eV on average, and was usually too wide."}, "notes": ["The least direct gap is taken within one spin.", "Excitations within a partly filled d shell can absorb light far below this gap.", "HSE06 with spin–orbit coupling isn't set up here for magnets.", "Coordinates of k are in the reciprocal axes of the conventional cell.", "The remaining notes are on the crystal's structure and ground state.", "r²SCAN+U can choose the wrong magnetic order, or give one to a crystal that really has none."], "caution": "The crystal's structure or ground state is in some doubt; see the notes after the results.", "values": {"band_gap_eV": 2.74, "gap_type": "between opposite spins", "valence_top_at": "zone-boundary point k = (0.5, 0.5, −0.5)", "conduction_bottom_at": "Γ", "least_direct_gap_eV": 2.92, "least_direct_gap_at": "zone-boundary point k = (0.5, 0.5, −0.5)", "band_gap_with_spin_orbit_eV": null, "sizes_of_the_largest_moments_within_atomic_spheres_μB": {"Gd": 6.88, "V": 0.75}}, "structure": {"cell": {"a": 12.257, "b": 5.861, "c": 7.372, "beta": 107.47}, "sites": [["Gd", "2a", 0, 0, 0], ["Gd", "4c", 0.1906, 0.5014, 0.3321], ["Gd", "4c", 0.1925, 0.5026, 0.8575], ["V", "2b", 0, 0.2664, 0.5], ["V", "2b", 0, 0.793, 0.5], ["O", "4c", 0.0003, 0.5059, 0.3245], ["O", "4c", 0.0011, 0.9885, 0.6803], ["O", "4c", 0.1535, 0.251, 0.0773], ["O", "4c", 0.1544, 0.7509, 0.078], ["O", "4c", 0.1563, 0.7408, 0.577], ["O", "4c", 0.1563, 0.2549, 0.5768]], "relaxed_in": "r²SCAN+U (U = 1 eV on V)", "starting_structure": "a guess, made by putting other elements into another crystal's structure, and relaxing or resizing it with learned potentials"}, "ground_state": {"method": "r²SCAN+U", "program": "dft", "energy_above_hull_meV_per_atom": 8, "band_gap_eV": 1.33, "magnetic_order": "ferrimagnetic", "kind_of_order_is_decided_in_this_method": false}, "notes_on_the_results": {"notes": ["The valence top is in the majority spin, and the conduction bottom in the other.", "The remaining notes are on the crystal's structure and ground state.", "The magnetic order is undecided, since the lowest states are too close to rank with confidence."]}, "run_times": {"this_property": ["HSE06 single point with band energies (19 atoms, 30 k-points, bands at 2 k-points, spin-polarised): 77 s on 16 vCPUs (AMD EPYC)."]}}